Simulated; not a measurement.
{"material": "amorphous Fe₅₅P₂₀Hf₁₇B₈", "nominal_atomic_percent": {"B": 8.0, "Fe": 55.0, "Hf": 17.0, "P": 20.0}, "how_its_cells_were_made": "The learned potential PET-OMat-S 1.0 cooled 4 melts of about 100 atoms (starting temperature 3700 to 3900 K) at 100 to 110 K/ps, with its pressure corrected to DFT's, to 45% of their starting temperature, and then to 300 K in a few ps. VASP, in r²SCAN at one k-point, with collinear spin from a ferromagnetic start, then relaxed each glass's atoms and volume at 0 K. So fast a quench leaves more disorder than a real glass has, and the composition may really crystallise or unmix.", "cell": "Number 3 of 3. One cell's values scatter about the glass's.", "atoms_in_the_cell": {"B": 8, "Fe": 55, "Hf": 17, "P": 20}, "structure": {"method": "A learned potential's quench, relaxed in r²SCAN by VASP.", "cubic_cell_side_angstrom": 10.944, "positions_angstrom": {"B": [[0.75, 8.0, 6.74], [5.8, 8.65, 6.11], [6.47, 8.59, 2.93], [2.7, 10.4, 6.91], [8.3, 0.23, 5.75], [6.46, 2.11, 8.96], [3.8, 9.86, 8.09], [4.96, 2.79, 3.24]], "Fe": [[1.24, 6.0, 6.65], [2.93, 6.66, 8.7], [0.2, 9.5, 2.93], [6.71, 1.51, 0.04], [10.6, 1.18, 2.68], [1.65, 0.71, 3.97], [8.73, 2.67, 1.93], [5.63, 1.85, 5.12], [6.04, 6.45, 2.62], [0.89, 0.68, 7.43], [8.52, 9.01, 2.83], [9.83, 7.06, 6.3], [7.15, 9.88, 7.02], [6.97, 1.29, 6.99], [9.43, 6.91, 10.4], [8.43, 2.27, 4.84], [9.36, 1.57, 7.09], [3.43, 3.17, 4.66], [4.3, 0.65, 3.56], [1.14, 9.79, 5.67], [3.07, 0.82, 8.49], [10.27, 0.2, 5.04], [5.44, 0.28, 8.78], [3.51, 5.13, 6.44], [2.01, 3.04, 7.18], [6.76, 1.61, 2.91], [6.09, 4.04, 9.62], [5.52, 6.16, 0.18], [9.5, 4.66, 0.82], [2.31, 5.85, 4.08], [2.97, 1.21, 5.9], [0.44, 2.15, 5.48], [4.19, 4.87, 2.77], [3.26, 2.74, 1.96], [6.66, 10.3, 4.6], [4.4, 8.1, 1.9], [0.26, 7.08, 8.59], [7.32, 3.64, 7.3], [2.82, 9.92, 2.39], [8.58, 0.28, 3.5], [1.72, 9.08, 8.23], [10.26, 0.74, 9.35], [5.84, 10.26, 1.97], [4.87, 10.61, 6.42], [0.45, 10.57, 0.76], [7.81, 9.02, 9.24], [8.24, 5.14, 2.9], [4.57, 2.26, 10.27], [4.94, 8.63, 4.23], [10.15, 9.32, 9.82], [7.95, 0.44, 9.1], [7.14, 6.23, 8.84], [1.32, 4.71, 8.79], [5.67, 6.51, 6.51], [0.71, 7.52, 4.7]], "Hf": [[6.22, 3.83, 1.39], [10.79, 3.7, 3.42], [5.41, 8.24, 8.64], [10.01, 4.29, 6.59], [0.58, 2.9, 0.29], [7.53, 7.47, 4.77], [8.79, 0.13, 0.77], [4.67, 2.86, 7.46], [7.31, 7.96, 0.72], [9.8, 9.71, 7.27], [8.59, 3.03, 9.8], [1.43, 8.11, 0.12], [3.28, 4.92, 10.85], [6.3, 4.33, 4.69], [3.74, 10.35, 10.74], [3.24, 8.01, 6.29], [10.85, 6.48, 2.12]], "P": [[9.89, 8.66, 1.05], [8.94, 7.43, 8.28], [9.84, 5.9, 4.4], [2.62, 2.86, 9.4], [4.55, 6.39, 4.49], [1.95, 4.57, 2.1], [4.88, 5.47, 8.41], [9.78, 8.9, 4.73], [3.88, 7.63, 10.63], [10.91, 2.74, 8.48], [1.48, 4.21, 5.38], [6.4, 10.16, 10.6], [1.3, 10.66, 9.69], [3.19, 10.03, 4.73], [1.8, 1.02, 1.75], [1.98, 7.82, 2.76], [7.84, 5.78, 6.75], [0.39, 5.64, 10.6], [4.94, 1.39, 1.44], [7.67, 5.42, 10.82]]}}, "density": {"method": "The volume that VASP's r²SCAN gave after the learned potential's quench.", "known_error": "Against 31 measured amorphous metals it was 3% high on average, and its root-mean-square error in a change was 9%.", "g_per_cm3": 8.63}}